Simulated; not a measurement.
{"step": "CHCHCCHCCH* → CHCHCCHCC* + H*", "face": "Ir(100)", "about": "Part of a network of reactions for the thermal atomic layer deposition of Ir on itself. The slab was cut from the crystal at rev-vdW-DF2's lattice (a = 3.859 Å), and is 7.7 Å thick, with its lowest 60% of atoms held. In rev-vdW-DF2 its surface energy is 22% above that of the lowest face that was tried, (111). In rev-vdW-DF2's tests of this slab with Cl, CO and an adatom, a finer k-mesh than the energies' moved an energy of adsorption by up to 0.009 eV (0.5%), a wider cell (where the site was the same) by 0.02 eV (0.9%), and more held layers by 0.06 eV (3.3%), where the percentages are of those energies' mean size. This face is as it was cut. A real clean Ir(100) takes on a denser, nearly hexagonal top layer, which many adsorbates undo, and which wasn't calculated.", "method": "Plane-wave PAW DFT in our DFT code. rev-vdW-DF2 made the structures and vibrations, from starts that learned potentials proposed, and r²SCAN+rVV10, optB88-vdW and RPBE are single points on those structures. optB88-vdW is close kin to rev-vdW-DF2, so their agreement shows little, and RPBE has no dispersion, so it binds large fragments too weakly. A star marks what is adsorbed. Each fragment is alone in its cell on a clean face, where a film that grows is crowded and rough. Energies are electronic, with no zero-point energy unless they say so. The slab is Ir80, with its lowest 48 atoms held, in a cell of 1.19 nm² by 25 Å, with a dipole correction. Its k-mesh is 2×2 shifted for structures and 3×3 shifted for energies, which are extrapolated from a Gaussian smearing of 0.2 eV. Each energy had a search for lower electronic states. rev-vdW-DF2's also tested for a magnet, and the other methods have spin only where it found one. Wavenumbers are with the slab held still, so by the reduced mass the stretch of a bond to one of its atoms is too low, by up to about half where that atom is much the lighter. Reactants and products are each at their lowest found, and apart, from runs that aren't among those timed here. Atoms count as bonded within 1.22 times the sum of their covalent radii plus 0.1 Å, and hollows of different stacking aren't told apart.", "search": "The learned potential PET-MAD began 18 scans and 40 guesses with the bonds half made, and refined the lowest, which it also tried at 24 other places. Another learned potential climbed from 32 copies of the lowest tops. DFT tried 2 of the lowest paths, and a lower one may exist. Moves between sites and conformers are taken to be faster than the step. One calculator jumped between all these structures, which is the likely cause of any warning on its trajectory's energy.", "known_errors": ["Against 15 barriers of small molecules on Ru, Rh, Ir and NiAl, derived from measurements (three are those of functionals that match molecular beams, one of them RPBE), the mean absolute error was 0.41 eV (46% of the mean size) in rev-vdW-DF2, 0.50 (55%) in r²SCAN+rVV10, 0.35 (39%) in optB88-vdW and 0.16 (18%) in RPBE. On average rev-vdW-DF2 put the 7 from the gas 0.56 eV (77%) too low, the 5 splittings on the surface 0.29 eV (31%) too low and the 3 recombinations 0.28 eV (22%) too high. In rev-vdW-DF2, 29 differences between them of over 0.2 eV (0.87 on average) were 58% off, and 86% had the right sign. So rev-vdW-DF2 missed our pass mark (0.2 eV and 25%, with differences under 50% off and 85% right in sign). RPBE met it. Trends between faces are barely tested. No measured case had a halogen, a precursor or a large ligand, or was on Mo or a silicide.", "A random 162 steps were searched again on PET-MAD alone, about three times as hard and from another seed. In rev-vdW-DF2 its top was over 0.1 eV lower (about 14% of a typical barrier) in 24, and that much higher in 11. Only 10 of the lower ones were converged saddles that lead to the products, and those were at most 0.5 eV lower.", "As a test of the program alone, VASP made r²SCAN+rVV10 single points on the same structures for 1099 steps of smaller fragments without spin. Its barriers differed from our DFT code's by a mean 0.004 eV (0.6% of their mean size), and by at most 0.03."], "outcome": "The top is a saddle that was converged on DFT's forces, with a negative curvature along its mode. DFT relaxations from its two sides gave the structures before and after it. Those could stop at 0.05 eV/Å, so either may be a shelf and no true minimum.", "top_above_the_reactants_eV": {"rev-vdW-DF2": 0.94, "r²SCAN+rVV10": 0.92, "optB88-vdW": 1.0, "RPBE": 0.98, "range": "0.08 eV, 8% of their mean size (0.08 eV without RPBE)"}, "reaction_energy_eV": {"rev-vdW-DF2": 0.18, "r²SCAN+rVV10": 0.07, "optB88-vdW": 0.25, "RPBE": 0.23, "range": "0.18 eV, 99% of their mean size (0.18 eV without RPBE)", "signs": "agree"}, "rates": {"about": "By transition-state theory, at kT/h over the highest in free energy of the top and the two sides, with no tunnelling, diffusion or count of equivalent paths. Where two fragments meet, a constant is per site, and is to be multiplied by both coverages. The adsorbate's atoms vibrate harmonically on a rigid slab, with imaginary modes and those under 50 cm⁻¹ raised to that, which understates the entropy of what is loosely bound.", "°C": [200, 300, 400], "forward": {"rev-vdW-DF2_zero_point_change_to_the_top_eV": -0.14, "rev-vdW-DF2_prefactor_over_the_top_at_300_°C_per_s": "1.2e+13", "log10_rate_constant_per_s": {"rev-vdW-DF2": [4.5, 6.1, 7.2], "r²SCAN+rVV10": [4.7, 6.2, 7.3], "optB88-vdW": [3.9, 5.5, 6.7], "RPBE": [4.1, 5.7, 6.9], "range": [0.8, 0.7, 0.6], "range_without_RPBE": [0.8, 0.7, 0.6]}}, "backward": {"rev-vdW-DF2_zero_point_change_to_the_top_eV": -0.01, "rev-vdW-DF2_prefactor_over_the_top_at_300_°C_per_s": "7.1e+12", "log10_rate_constant_per_s": {"rev-vdW-DF2": [4.9, 6.3, 7.3], "r²SCAN+rVV10": [3.9, 5.5, 6.6], "optB88-vdW": [5.0, 6.4, 7.4], "RPBE": [5.0, 6.4, 7.4], "range": [1.1, 0.9, 0.8], "range_without_RPBE": [1.1, 0.9, 0.8]}}}, "in_rev-vdW-DF2": {"apart": {"CHCHCCHCCH*": "C to 2 Ir (×4); C to 1 Ir (×2)", "CHCHCCHCC*": "C to 4 Ir; C to 2 Ir (×3); C to 1 Ir (×2)", "H*": "H to 2 Ir"}, "along_the_path": {"before": {"eV_against_the_top_on_the_structures_mesh": -0.91, "parting_C1–H2_Å": 1.1, "bonded": "C to 2 Ir (×4); C to 1 Ir (×2)"}, "top": {"eV_against_the_top_on_the_structures_mesh": 0.0, "parting_C1–H2_Å": 1.48, "bonded": "C to 2 Ir (×4); H to 1 Ir; C to 1 Ir (×2)"}, "after": {"eV_against_the_top_on_the_structures_mesh": -0.78, "parting_C1–H2_Å": 3.03, "bonded": "C to 4 Ir; H to 2 Ir; C to 2 Ir (×3); C to 1 Ir (×2)"}}, "at_the_top": {"bonds_to_the_slab_Å": {"C1–Ir(s)": [2.02, 2.14], "H2–Ir(s)": [1.7], "C3–Ir(s)": [2.01, 2.15], "C4–Ir(s)": [2.31], "C6–Ir(s)": [2.06, 2.14], "C7–Ir(s)": [2.29], "C9–Ir(s)": [2.1, 2.13]}, "own_bonds_Å": {"C1–C3": 1.45, "C3–C4": 1.44, "C4–C6": 1.5, "C6–C7": 1.44, "C7–C9": 1.48}, "bader_charge_e": -0.85, "bader_charges_e": {"C1": -0.26, "C3": -0.26, "C4": -0.02, "C6": -0.21, "C7": -0.06, "C9": -0.24}, "work_function_eV": {"clean": 5.81, "with_it": 5.06}, "d_band_centre_of_the_bonded_atoms_when_clean_eV": -2.02, "largest_move_of_a_slab_atom_Å": 0.16, "wavenumbers_cm-1": "876i 197 280 312 340 367 414 418 467 498 518 536 574 617 672 743 823 871 906 985 1042 1146 1162 1231 1325 1333 1755 2968 2988 3019", "structure_Å": "C1 0.00 0.00 1.27; H2 1.13 -0.80 1.79; C3 0.20 1.42 1.46; C4 -0.44 2.61 1.96; H5 -1.13 2.57 2.81; C6 0.08 3.95 1.53; C7 -0.49 5.19 2.01; H8 -1.20 5.15 2.86; C9 -0.02 6.53 1.62; H10 -0.05 7.27 2.44; Ir(s) 1.45 -1.11 0.15; Ir(s) -1.31 -1.03 0.14; Ir(s) 1.55 1.63 0.00; Ir(s) -1.43 1.69 0.08; Ir(s) 1.47 4.28 0.05; Ir(s) -1.43 4.39 0.07; Ir(s) 1.36 7.01 0.12; Ir(s) -1.33 7.11 0.05"}}, "run_times": ["a search for a fragment's poses with the learned potential PET-MAD (90 atoms): 1,258 s on 16 vCPUs (Intel Xeon).", "a search for a step's saddles with the learned potential PET-MAD (90 atoms): 744 s on 16 vCPUs (AMD EPYC).", "rev-vdW-DF2 search for a saddle and its ends in our DFT code, with the learned potential PET-MAD choosing the steps (90 atoms): 1,021 s on 16 vCPUs (Intel Xeon).", "rev-vdW-DF2 relaxation of a slab in our DFT code (80 atoms): 58 s on 16 vCPUs (Intel Xeon).", "rev-vdW-DF2 single point on a slab in our DFT code, with a search for lower electronic states, 3 runs (80 to 90 atoms): 29 to 676 s each on 16 vCPUs (AMD EPYC, Intel Xeon).", "r²SCAN+rVV10 single point on a slab in our DFT code, with a search for lower electronic states, 2 runs (80 to 90 atoms): 193 to 356 s each on 16 vCPUs (AMD EPYC).", "optB88-vdW single point on a slab in our DFT code, with a search for lower electronic states, 2 runs (80 to 90 atoms): 49 to 116 s each on 16 vCPUs (AMD EPYC).", "RPBE single point on a slab in our DFT code, with a search for lower electronic states, 2 runs (80 to 90 atoms): 56 to 195 s each on 16 vCPUs (AMD EPYC, Intel Xeon).", "searches for saddles and their ends with a learned potential, and not DFT (90 atoms): 18 s on one shared H100.", "rev-vdW-DF2 force constants of an adsorbate by finite differences in our DFT code, 2 runs (90 atoms): 677 to 1,995 s each on 16 vCPUs (AMD EPYC, Intel Xeon)."]}